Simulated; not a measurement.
{"formula": "FeNiRh4Al2", "space_group": "P4/mmm", "property": "surface energy and work function", "of": {"face": "(0 0 1)", "terminations": ["NiAl, with 2 Rh at 1.49 Å beneath it as cut", "2 Rh, with FeAl at 1.48 Å beneath it as cut"]}, "method": {"name": "r²SCAN on a slab", "program": "dft", "known_error": "In our r²SCAN tests on four faces of Fe and Ni, work functions were 0.25 to 1.0 eV too low, and Fe's mean surface energy matched measurement; other magnets' are untested."}, "notes": ["The slab was started in the crystal's magnetic order, and no other was tried at the face.", "The surface stress is rough: in our test on one face of a metal, it went from 0.8 to 1.9 N/m with the mesh and the thickness.", "The moments are sizes, for each element's outermost atoms, however deep those lie. Each is within a sphere whose radius is about 0.4 of its atom's shortest bond, so a change in that bond at the face changes the value by that alone.", "The slab's two sides differ, so its energy and stress are their means, and any pair of numbers is in the order of the terminations.", "The slab is bare and stoichiometric. A learned potential (PET-OMat) chose its cut and starting positions, from which r²SCAN relaxed it, with its middle held. A reconstruction may have been missed, and no other thickness was tried.", "The remaining notes are on the crystal's structure and ground state.", "r²SCAN can give a metal moments that are too large, or that the real one lacks, and can choose the wrong order."], "values": {"mean_surface_energy_J_per_m2": 2.51, "work_function_eV": [3.89, 4.29], "mean_tensile_surface_stress_averaged_over_directions_N_per_m": 2.5, "outer_atoms_move_out_from_slab_middle_A": [{"Ni": 0.01, "Al": -0.12}, {"Rh": -0.08}], "moment_within_spheres_of_topmost_atoms_μB": [{"Ni": 0.94, "Rh": 0.41, "Fe": 3.41}, {"Ni": 1.11, "Rh": 0.7, "Fe": 3.38}], "their_moment_within_spheres_in_the_crystal_μB": [{"Ni": 1.06, "Rh": 0.56, "Fe": 3.44}, {"Ni": 1.06, "Rh": 0.56, "Fe": 3.44}]}, "structure": {"cell": {"a": 4.195, "c": 5.949}, "sites": [["Fe", "1a", 0, 0, 0], ["Ni", "1d", 0.5, 0.5, 0.5], ["Rh", "4i", 0, 0.5, 0.2489], ["Al", "1b", 0, 0, 0.5], ["Al", "1c", 0.5, 0.5, 0]], "relaxed_in": "r²SCAN", "starting_structure": "a calculated one from the Open Quantum Materials Database", "slab": {"atoms": 16, "thickness_A": 11.9, "surface_cell": {"a": 4.19, "b": 4.19, "gamma": 90.0}}}, "ground_state": {"method": "r²SCAN", "program": "dft", "energy_above_hull_meV_per_atom": 0, "magnetic_order": "ferromagnetic"}, "notes_on_the_results": {"notes": ["The cut breaks 22.7 Ni–Rh (2.57 Å), 22.7 Rh–Al (2.57 Å), 11.4 Rh–Rh (2.99 Å), 5.7 Fe–Al (2.97 Å) and 5.7 Ni–Al (2.97 Å) bonds per nm², for the two new faces together."]}, "run_times": {"this_property": ["The learned potential PET-OMat, first guess at the structure, which DFT may not use (8 atoms): 16 s on 4 vCPUs (Intel Xeon).", "The learned potential PET-OMat, screening and relaxations of candidate slabs, 3 runs (at most 96 atoms): from 36 s (1 face) to 2.1 min (13 faces) on 16 vCPUs (AMD EPYC), summing to 3.3 min.", "r²SCAN relaxation in a fixed cell, 5 runs (spin-polarised, cell with vacuum): from 59 s (16 atoms, 81 k-points, 4 steps) to 8.3 min (48 atoms, 25 k-points, 5 steps) on 16 vCPUs, summing to 16 min.", "r²SCAN single point, 9 runs (spin-polarised): from 11 s (8 atoms, 1,859 k-points) to 6.5 min (24 atoms, 104 k-points, cell with vacuum) on 16 vCPUs, summing to 24 min.", "Together these used 11 vCPU-hours.", "These runs were for 5 cuts of its faces together."]}}